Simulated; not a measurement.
{"formula": "K3AuO2", "space_group": "P4_2/mnm", "property": "refractive index and optical absorption", "method": {"name": "r²SCAN by independent particles, moved to HSE06's gap, without excitons, local fields, phonons or spin–orbit coupling", "program": "dft", "known_error": "In our tests on 54 crystals with direct gaps over 1.2 eV, it missed the refractive index measured below the gap by 3% on average, while Abbe numbers were about a quarter too high, and absorption near the edge was often only half the measured."}, "notes": ["If p, d or f levels of Au form a band edge, spin–orbit coupling mixes them, which can brighten a weak or forbidden transition, though not one that parity forbids.", "The onsets share the error of HSE06's gap. In our tests on 150 semiconductors to which it gave 1 to 4 eV, HSE06 missed the measured gap by 0.3 eV on average, and was up to about 1 eV too narrow in ionic ones.", "Coordinates of k are in the reciprocal axes of the conventional cell.", "The remaining notes are on the crystal's structure and ground state.", "In our tests on compounds of Rh, Ir, Pd, Pt or Au with oxygen or a halogen, the gap in r²SCAN was typically 30 to 50% narrower than HSE06's, which may itself be too wide.", "With spin–orbit coupling a gap in r²SCAN is usually too narrow, so it needn't be nearer the real one than the gap without."], "caution": "Some of these results are doubtful; see the notes after them.", "values": {"refractive_index_at_long_wavelengths": 1.81, "electronic_permittivity": 3.29, "refractive_index_at_589_nm": 1.87, "refractive_index_at_589_nm_by_polarisation": {"across c": 1.9, "along c": 1.82}, "birefringence_at_long_wavelengths": 0.072, "birefringence_at_589_nm": 0.082, "abbe_number": 18, "onset_of_direct_absorption_at_1_per_μm_eV": 3.65, "onset_above_band_gap_eV": 0.09, "onset_of_direct_absorption_at_10_per_μm_eV": 3.82, "direct_absorption_at_589_nm_per_μm": 0, "efficiency_of_an_ideal_solar_cell_0.5_μm_thick_by_direct_absorption_percent": 0.7}, "structure": {"cell": {"a": 6.26, "c": 6.83}, "sites": [["K", "2a", 0, 0, 0], ["K", "4d", 0, 0.5, 0.25], ["Au", "2b", 0, 0, 0.5], ["O", "4f", 0.2751, 0.2751, 0]], "relaxed_in": "r²SCAN", "starting_structure": "a calculated one from the Open Quantum Materials Database"}, "ground_state": {"method": "r²SCAN", "program": "dft", "energy_above_hull_meV_per_atom": 12, "magnetic_order": "none"}, "notes_on_the_results": {"notes": ["Every transition is moved up by 0.95 eV, which makes the least direct gap 3.61 eV, as in HSE06. The band gap in HSE06 is 3.56 eV, and without phonons nothing is absorbed between the two.", "The transition across r²SCAN's least direct gap, at a point near k = (0.2, 0.2, 0), is weak: its Kane energy 2|p|²/m is 0.01 eV, as a mean over polarisations (0.00 across c and 0.03 along c). The first transition at that point whose mean Kane energy is 1 eV or more lies 1.83 eV higher.", "The polarisations' onsets lie close together: their spread, from where one reaches 1 per μm to where all do, is 0.02 eV.", "Up to 11 eV, the mean ε₂, smoothed by 0.1 eV, has peaks of 1.4 at 3.9 eV, 1.9 at 4.7 eV, 3.1 at 5.4 eV and 5.7 at 7.3 eV.", "Spin–orbit coupling, which is left out, narrows the least direct gap by 0.13 eV, and may move the onsets by as much.", "The remaining notes are on the crystal's structure and ground state.", "The crystal lies 12 meV per atom above another structure of this formula, one built by analogy with a form of K₃CuO₂, in space group P4_12_12."]}, "run_times": {"this_property": ["HSE06 single point with band energies (12 atoms, 32 k-points, bands at 3 k-points): 15 s on 16 vCPUs (Intel Xeon).", "r²SCAN single point with independent-particle optics (12 atoms, 64 k-points, 109 bands, k·p interpolation between the k-points): 28 s on 4 vCPUs (AMD EPYC).", "r²SCAN single point with independent-particle optics (12 atoms, 64 k-points, 1 k-point for the optics, 24 empty bands): 10 s on 4 vCPUs (AMD EPYC).", "Together these used 6.5 vCPU-minutes."]}}